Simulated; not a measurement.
{"formula": "EuInCl3", "space_group": "Cmcm", "property": "orbital make-up of the electronic states", "method": {"name": "r²SCAN+rVV10, with Löwdin's projections of the states", "program": "our DFT code", "known_error": "In our tests on 61 crystals, our DFT code and VASP agreed within 0.05 eV on a centre and 1 point on a share nine times in ten, but another choice of orbitals often changes a share by 10 to 60% of itself, and typically moves a centre by 0.1 eV, or by 0.3 for an early metal's d and 0.7 for a metal's p."}, "notes": ["Our DFT code projects the states on free atoms' orbitals, made orthogonal by Löwdin's method, and our own script averages over energy, so counts and shares are approximate.", "A shell's centre is the mean energy of the middle 80% of its filled states, over all its element's atoms, and its marks are the means around their 10% and 90% points. Its count includes its share of the bonds, so a formally empty shell has one too.", "Energies are from the valence-band top, and states are counted down to −12 eV, or −17 for Eu 5d, In 5s, In 5p and Cl 3p. A shell may have gaps between its marks, so its centre is a mean and needn't be a level. Weight in a distant band can pull a mark far out, and the centre too.", "The shares of the highest filled and the lowest empty state are means over any states that are degenerate with them. Those within 0.3 eV can differ, since a flatter band nearby can outweigh that state.", "The rest of the states lies in shells that aren't named, such as most elements' outer s, or in no orbital, as between the atoms. Most metals' empty p shells aren't projected on, so their neighbours' counts and shares take in part of that weight.", "The d shell of Eu is wide enough to take in part of the neighbours' states, so its weight in the filled states can be too high.", "These states are calculated without spin–orbit coupling, which would split Eu 4f and In 5p.", "The remaining notes are on the crystal's structure and ground state.", "r²SCAN can make the volume of a compound of divalent Eu 5% too small.", "r²SCAN puts europium's filled 4f states too high, so the real gap may be much wider than r²SCAN's.", "r²SCAN+rVV10 can choose the wrong magnetic order, or give one to a crystal that really has none."], "caution": "The crystal's structure or ground state is in some doubt; see the notes after the results.", "structure": {"cell": {"a": 4.254, "b": 13.158, "c": 10.542}, "sites": [["Eu", "4a", 0, 0, 0], ["In", "4c", 0, 0.2536, 0.25], ["Cl", "4c", 0, 0.9213, 0.25], ["Cl", "8f", 0, 0.3604, 0.5469]], "relaxed_in": "r²SCAN+rVV10", "starting_structure": "a calculated one from the Open Quantum Materials Database"}, "values": {"filled_shells": {"Eu 5d": {"electrons_per_atom": 0.9, "centre_eV": -5.7, "lower_mark_eV": -6.9, "upper_mark_eV": -4.3}, "Eu 4f": {"electrons_per_atom": 7.0, "centre_eV": -0.12, "lower_mark_eV": -0.2, "upper_mark_eV": 0.0}, "In 5s": {"electrons_per_atom": 1.9, "centre_eV": -4.61, "lower_mark_eV": -7.0, "upper_mark_eV": -3.0}, "In 5p": {"electrons_per_atom": 0.6, "centre_eV": -5.72, "lower_mark_eV": -6.9, "upper_mark_eV": -4.3}, "Cl 3p": {"electrons_per_atom": 5.4, "centre_eV": -5.32, "lower_mark_eV": -6.4, "upper_mark_eV": -4.4}}, "shares_within_0.3_eV_of_the_valence_band_top_percent": {"Eu 4f": 99, "Cl 3p": 1}, "shares_within_0.3_eV_of_the_conduction_band_bottom_percent": {"In 5p": 57, "Eu 5d": 16, "Cl 3p": 4, "Eu 4f": 1, "In 5s": 1, "the rest": 20}, "shares_of_the_highest_filled_state_percent": {"Eu 4f": 97, "Cl 3p": 2}, "shares_of_the_lowest_empty_state_percent": {"In 5p": 57, "Eu 5d": 17, "Cl 3p": 2, "In 5s": 1, "the rest": 23}, "other_spins_edge_below_the_valence_band_top_eV": 2.85, "other_spins_edge_above_the_conduction_band_bottom_eV": 0.17, "top_and_bottom_have_opposite_spins": false}, "ground_state": {"method": "r²SCAN+rVV10", "program": "our DFT code", "energy_above_hull_meV_per_atom": 84, "magnetic_order": "ferromagnetic", "kind_of_order_is_decided_in_this_method": false}, "notes_on_the_results": {"notes": ["The remaining notes are on the crystal's structure and ground state.", "The magnetic order is undecided, since the lowest states are too close to rank with confidence.", "The gap depends on the order: in r²SCAN+rVV10 and on the same k-points, another state, with opposed spins and no net moment, has a gap that is 0.08 eV wider."]}, "run_times": {"this_property": ["Our DFT code, r²SCAN+rVV10 single point with density of states (10 atoms, 147 k-points, 1,176-point k-mesh for the density of states, spin-polarised): 2.0 min on 16 vCPUs (Intel Xeon)."]}}